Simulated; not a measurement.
{"formula": "V3OF11", "space_group": "Pc", "property": "effective masses", "method": {"name": "r²SCAN+U+rVV10 without spin–orbit coupling or phonons, as the bare bands' conductivity masses, averaged over each edge's carriers at 300 K", "program": "The DFT code and BoltzTraP2 26.3.1"}, "notes": ["The layers lie in the bc plane.", "A carrier's mass is the harmonic mean over directions.", "The distance to the next band is the least at one k-point, among the states within 0.1 eV of the edge.", "The moments are held in their order, which a real crystal may have lost at 300 K. Another order, even of nearly the same energy, can halve or double a heavy mass.", "Values are capped at 50 mₑ. A heavier mass is only rough, and the interpolation's noise can make it far too light.", "These masses can depend strongly on the U, and with the same U two codes differed by a quarter in one of our tests. Real carriers in such a crystal may hop as small polarons, which are left out.", "Coordinates of k are in the reciprocal axes of the conventional cell.", "The remaining notes are on the crystal's structure and ground state.", "In our tests on five chlorides and bromides, the gap in r²SCAN with a U was up to 1.5 eV too narrow. We have tested no fluoride, whose gap may be several eV too narrow.", "r²SCAN+U+rVV10 can choose the wrong magnetic order, or give one to a crystal that really has none.", "A U can give moments to a compound with one d electron that really has none, as it does the metal SrVO₃, and VO₂, whose ions really pair."], "caution": "Some of these results are doubtful; see the notes after them.", "values": {"electron_mass_mₑ": 5.6, "electron_masses_by_direction_mₑ": {"along c": 2.1, "along b": 14, "normal to the bc plane": "over 50"}, "electron_mass_within_layers_mₑ": 3.7, "electron_density_of_states_mass_mₑ": 7.3, "effective_density_of_conduction_states_at_300_K_per_cm3": 4.9e+20, "conduction_bottom_at": "zone-boundary point k = (0, 0.5, 0)", "distance_to_the_next_conduction_band_of_its_spin_eV": 0.01, "hole_mass_mₑ": 11, "hole_masses_by_direction_mₑ": {"along c": 4.0, "along b": 50, "normal to the bc plane": "over 50"}, "hole_mass_within_layers_mₑ": 7.4, "hole_density_of_states_mass_mₑ": 13, "effective_density_of_valence_states_at_300_K_per_cm3": 1.2e+21, "valence_top_at": "zone-boundary point k = (0.5, 0, −0.5)", "distance_to_the_next_valence_band_of_its_spin_eV": 0.02}, "structure": {"cell": {"a": 13.87, "b": 4.945, "c": 5.35, "beta": 98.39}, "sites": [["V", "2a", 0, 0.2336, 0], ["V", "2a", 0.3307, 0.2502, 0.5925], ["V", "2a", 0.6643, 0.25, 0.2593], ["O", "2a", 0.0308, 0.0612, 0.2543], ["F", "2a", 0.1101, 0.3669, 0.9379], ["F", "2a", 0.2131, 0.1273, 0.5716], ["F", "2a", 0.2955, 0.4397, 0.2774], ["F", "2a", 0.3654, 0.0604, 0.9069], ["F", "2a", 0.448, 0.3742, 0.6117], ["F", "2a", 0.5467, 0.1265, 0.2379], ["F", "2a", 0.6296, 0.4397, 0.944], ["F", "2a", 0.699, 0.0607, 0.5737], ["F", "2a", 0.7818, 0.372, 0.2781], ["F", "2a", 0.8819, 0.1265, 0.8973], ["F", "2a", 0.9608, 0.4548, 0.6182]], "relaxed_in": "r²SCAN+U+rVV10 (U = 1 eV on V)", "starting_structure": "a calculated one from the Materials Project"}, "ground_state": {"method": "r²SCAN+U+rVV10", "program": "dft", "energy_above_hull_meV_per_atom": 2, "magnetic_order": "antiferromagnetic"}, "notes_on_the_results": {"notes": ["Electrons, whose edge lies at the zone-boundary point k = (0, 0.5, 0): 2.15 mₑ along c, 13.6 along b and over 2400 normal to the bc plane, with a harmonic mean of 5.56. Within the layers the mass runs from 2.15 mₑ along c to 13.6 along b, with a harmonic mean of 3.71. Their density-of-states mass, with all bands and valleys, is 7.26 mₑ. At the edge's own wavevector, the next band of its spin lies 0.19 eV higher. Among the states within 0.1 eV of the edge, that vertical distance falls to about 0.01 eV.", "Holes, whose edge lies at the zone-boundary point k = (0.5, 0, −0.5): 4.01 mₑ along c, 49.7 along b and over 100000 normal to the bc plane, with a harmonic mean of 11.1. Within the layers the mass runs from 4.01 mₑ along c to 49.7 along b, with a harmonic mean of 7.41. Their density-of-states mass, with all bands and valleys, is 12.8 mₑ. At the edge's own wavevector, the next band of its spin lies 0.06 eV lower. Among the states within 0.1 eV of the edge, that vertical distance falls to about 0.02 eV.", "HSE06 puts the valence top near k = (0.5, 0.17, −0.5), so the holes' masses may differ from these.", "The gap of these bands, 1.98 eV, is well under HSE06's, 3.67, but HSE06 can overstate the gaps of such compounds, so either may be the nearer."], "on_the_method": {"known_error": "We have no test on magnets or on bands as narrow as its electrons' and holes', whose masses depend strongly on the functional and the U, and whose real carriers often hop as small polarons."}}, "run_times": {"this_property": ["r²SCAN+U+rVV10 single point with band energies, 5 runs (30 atoms, 112 k-points, spin-polarised): from 1.8 min (bands at 1 k-point) to 3.2 min (bands at 307 k-points) on 16 vCPUs (AMD EPYC), summing to 13 min.", "BoltzTraP2, band interpolation and Boltzmann transport (30 atoms, 18 bands, 341 irreducible k-points): 5 s on 4 vCPUs (Intel Xeon).", "Together these used 3.5 vCPU-hours."]}}